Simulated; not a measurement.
{"formula": "TmCoSn", "space_group": "Pnma", "property": "orbital make-up of the electronic states", "method": {"name": "r²SCAN, with Löwdin's projections of the states", "program": "our DFT code", "known_error": "In our tests on 61 crystals, our DFT code and VASP agreed within 0.05 eV on a centre and 1 point on a share nine times in ten, but another choice of orbitals often changes a share by 10 to 60% of itself, and typically moves a centre by 0.1 eV, or by 0.3 for an early metal's d and 0.7 for a metal's p."}, "notes": ["Our DFT code projects the states on free atoms' orbitals, made orthogonal by Löwdin's method, and our own script averages over energy, so counts and shares are approximate.", "A shell's centre is the mean energy of the middle 80% of its filled states, over all its element's atoms, and its marks are the means around their 10% and 90% points. Its count includes its share of the bonds, so a formally empty shell has one too.", "Energies are from the Fermi level, and states are counted down to −12 eV, or −17 for Tm 5d, Sn 5s and Sn 5p. A shell may have gaps between its marks, so its centre is a mean and needn't be a level. Weight in a distant band can pull a mark far out, and the centre too.", "Densities of states are of both spins, and are converged to about 5%, except beside narrow peaks and in dips. Those at the Fermi level are averaged over about 0.1 eV, so beside a steep edge they take in its tail.", "The rest of the states lies in shells that aren't named, such as most elements' outer s, or in no orbital, as between the atoms. Most metals' empty p shells aren't projected on, so their neighbours' counts and shares take in part of that weight.", "The d shell of Tm is wide enough to take in part of the neighbours' states, so its weight in the filled states and at the Fermi level can be too high.", "These states are calculated without spin–orbit coupling, which would split Sn 5p.", "The remaining notes are on the crystal's structure and ground state.", "Tm is calculated as trivalent, with its 4f electrons held in the core, so their moment and levels are left out. Its PAW file is pslibrary's, regenerated with an added f projector that was set by agreement with VASP.", "r²SCAN puts the magnetic metals Cr, Fe and Co too low in energy beside many of their compounds, so one that has been made can seem unstable, most of all where that element is among its competing phases.", "The ground state's values with spin–orbit coupling are our DFT code's without it, plus the changes that VASP finds in r²SCAN, since our DFT code can't add it with our PAW files that hold 4f electrons in the core.", "r²SCAN can give a metal moments that are too large, or that the real one lacks, and can choose the wrong order."], "caution": "The crystal's structure or ground state is in some doubt; see the notes after the results.", "values": {"filled_shells": {"Tm 5d": {"electrons_per_atom": 2.2, "centre_eV": -2.32, "lower_mark_eV": -6.7, "upper_mark_eV": -0.4}, "Co 3d": {"electrons_per_atom": 7.8, "centre_eV": -2.11, "lower_mark_eV": -3.5, "upper_mark_eV": -0.8}, "Sn 5s": {"electrons_per_atom": 1.3, "centre_eV": -8.04, "lower_mark_eV": -9.2, "upper_mark_eV": -5.0}, "Sn 5p": {"electrons_per_atom": 3.2, "centre_eV": -2.84, "lower_mark_eV": -4.8, "upper_mark_eV": -0.9}}, "states_at_the_fermi_level_per_eV_per_atom": 0.54, "mean_states_per_eV_per_atom_in_ranges_from_the_fermi_level": {"−1.5 to 0 eV": 0.97, "−0.3 to 0 eV": 0.53, "0 to 0.3 eV": 0.57, "0 to 1.5 eV": 0.56}, "shares_at_the_fermi_level_percent": {"Co 3d": 47, "Tm 5d": 33, "Sn 5p": 12, "Sn 5s": 1, "the rest": 7}, "states_at_the_fermi_level_per_eV_per_atom_of_its_element": {"Tm 5d": 0.54, "Co 3d": 0.77, "Sn 5s": 0.011, "Sn 5p": 0.2}}, "structure": {"cell": {"a": 7.197, "b": 4.545, "c": 7.403}, "sites": [["Tm", "4c", 0.0227, 0.25, 0.2146], ["Co", "4c", 0.3418, 0.25, 0.9345], ["Sn", "4c", 0.2118, 0.25, 0.6024]], "relaxed_in": "r²SCAN", "starting_structure": "a calculated one from the Materials Project"}, "ground_state": {"method": "r²SCAN", "program": "our DFT code", "energy_above_hull_meV_per_atom": 14, "magnetic_order_without_4f_moments": "antiferromagnetic"}, "notes_on_the_results": {"notes": ["Within 1.5 eV of the Fermi level the density of states, per eV and atom and averaged over about 0.1 eV, is highest (1.84) at −1.10 eV. It stays above half of that from −1.48 to −0.78 eV. Within 1.5 eV of the Fermi level it is lowest (0.28) at +0.45 eV.", "The remaining notes are on the crystal's structure and ground state.", "Learned potentials relaxed some other structures of this formula and put them higher, and DFT didn't calculate them, so one may still be lower.", "A non-collinear magnetic order, of which none was calculated, is likely to be lower."]}, "run_times": {"this_property": ["Our DFT code, r²SCAN single point with density of states (12 atoms, 200 k-points, 1,215-point k-mesh for the density of states, spin-polarised): 2.8 min on 16 vCPUs (AMD EPYC)."]}}